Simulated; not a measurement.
{"formula": "Li2GeO3", "space_group": "Cmc2_1", "property": "the elastic constants, and the bulk, shear and Young's moduli", "method": {"name": "small strains, starting from the crystal as relaxed in optB86b-vdW", "program": "VASP 6.6.1", "run_in": "optB86b-vdW", "as_run": ["VASP strained the relaxed crystal, in optB86b-vdW."], "in_general": "The cell is strained slightly along each independent direction, its atoms are relaxed, and the elastic constants are read from the stresses, in the ground state's own method and magnetic order. The moduli are Hill's means for a dense polycrystal at 0 K. They say how a perfect crystal gives at first, and nothing of when it yields or breaks. Our DFT code, VASP or ABINIT gives the forces and stresses, and our own scripts fit the constants to them. Outside our DFT code they also relax the atoms, and they correct VASP's stress for its cutoff."}, "notes": ["VASP strained the relaxed crystal, in optB86b-vdW."], "values": {"bulk_modulus_in_GPa": 73, "shear_modulus_in_GPa": 42, "Young's_modulus_in_GPa": 106}, "structure": {"cell": {"a": 9.628, "b": 5.475, "c": 4.884}, "sites": [["Li", "8b", 0.1747, 0.1587, 0], ["Ge", "4a", 0, 0.3207, 0.4915], ["O", "4a", 0, 0.3627, 0.8648], ["O", "8b", 0.154, 0.1812, 0.3973]], "relaxed_in": "optB86b-vdW", "starting_structure": "a measured one from the Crystallography Open Database"}, "notes_on_the_results": {"notes": ["Elastic constants in GPa (atoms relaxed under strains of about 1%, x along a and y in the plane of a and b): C₁₁ = 129, C₁₂ = 46.8, C₁₃ = 47.3, C₂₂ = 119, C₂₃ = 43.9, C₃₃ = 131, C₄₄ = 51.2, C₅₅ = 43.6, C₆₆ = 36.0.", "A polycrystal, by Hill's mean: bulk modulus 72.7 GPa, shear modulus 41.9 GPa, Young's modulus 106 GPa, Poisson's ratio 0.26."]}, "run_times": {"this_calculation": ["The learned potential PET-OMat, finite-difference Hessian to precondition DFT's relaxation, 7 runs (12 atoms): 12 to 14 s each on 4 vCPUs (AMD EPYC), summing to 87 s.", "VASP, optB86b-vdW relaxation in a fixed cell for the elastic constants, 7 runs (12 atoms, 144 k-points): from 2.2 min (2 steps) to 4.6 min (3 steps) on 16 vCPUs, summing to 22 min.", "Together these used 5.8 vCPU-hours."]}}